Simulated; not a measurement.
{"formula": "V2MnCoIr2Ga2", "space_group": "P-4m2", "property": "electric field gradients and quadrupole couplings", "method": {"name": "r²SCAN", "program": "dft", "known_error": "These runs use the DFT code's usual PAW data, as the ground state did."}, "notes": ["The gradients are for atoms at rest. Vzz is the tensor's principal value of largest size. A coupling is the size of eQVzz/h, for the isotope's tabulated quadrupole moment Q (Stone, IAEA, INDC(NDS)-0833, 2021). A site's number counts its element's sites in the structure's order.", "Spin–orbit coupling is left out, which can move the gradients at and beside Ir. In our tests it moved some heavy elements' by next to nothing, and Bi's in Bi₂Se₃ by over half.", "The gradients are those of the magnetic state, whose order, uneven filling of the orbitals or slight distortion can give a site a gradient or an asymmetry that the structure's symmetry forbids. Where it makes a site's atoms differ, the largest is given. An NQR line leaves out the hyperfine field of that order, which would split it.", "The remaining notes are on the crystal's structure and ground state.", "r²SCAN puts the magnetic metals Cr, Fe and Co too low in energy beside many of their compounds, so one that has been made can seem unstable, most of all where that element is among its competing phases.", "r²SCAN can give a metal moments that are too large, or that the real one lacks, and can choose the wrong order."], "caution": "Some of these results are doubtful; see the notes after them.", "structure": {"cell": {"a": 4.208, "c": 6.021}, "sites": [["V", "2g", 0, 0.5, 0.2472], ["Mn", "1a", 0, 0, 0], ["Co", "1c", 0.5, 0.5, 0.5], ["Ir", "1b", 0.5, 0.5, 0], ["Ir", "1d", 0, 0, 0.5], ["Ga", "2g", 0, 0.5, 0.7403]], "relaxed_in": "r²SCAN", "starting_structure": "a calculated one from the Open Quantum Materials Database"}, "values": {"sites": {"V": {"Vzz_1e21_V_per_m2": -0.92, "asymmetry": 0.52, "isotope": "51V", "quadrupole_coupling_size_MHz": 1.15, "highest_NQR_line_MHz": 0.24}, "Mn": {"Vzz_1e21_V_per_m2": -0.38, "asymmetry": 0.0, "isotope": "55Mn", "quadrupole_coupling_size_MHz": 3.01, "highest_NQR_line_MHz": 0.902}, "Co": {"Vzz_1e21_V_per_m2": 0.19, "asymmetry": 0.0, "isotope": "59Co", "quadrupole_coupling_size_MHz": 1.94, "highest_NQR_line_MHz": 0.415}, "Ir1": {"Vzz_1e21_V_per_m2": -1.73, "asymmetry": 0.0, "Vzz_axis": "along c", "isotope": "191Ir", "quadrupole_coupling_size_MHz": 34.1, "highest_NQR_line_MHz": 17.0}, "Ir2": {"Vzz_1e21_V_per_m2": 3.53, "asymmetry": 0.0, "Vzz_axis": "along c", "isotope": "191Ir", "quadrupole_coupling_size_MHz": 69.7, "highest_NQR_line_MHz": 34.9}, "Ga": {"Vzz_1e21_V_per_m2": -1.33, "asymmetry": 0.55, "isotope": "69Ga", "quadrupole_coupling_size_MHz": 5.48, "highest_NQR_line_MHz": 2.87}}}, "ground_state": {"method": "r²SCAN", "program": "dft", "energy_above_hull_meV_per_atom": 24, "magnetic_order": "ferrimagnetic"}, "notes_on_the_results": {"notes": ["By Löwdin's projections in the DFT code, Ir1's d orbitals hold 8.02 electrons, and dxy + dx²−y² − (dxz + dyz)/2 − dz² is −0.01, with z along the axis of Vzz; Ir2's d orbitals hold 8.07 electrons, and dxy + dx²−y² − (dxz + dyz)/2 − dz² is +0.01, with z along the axis of Vzz. These counts move charge from anions to cations, so they compare only between sites with like neighbours, and to about 0.03 electron. A positive imbalance makes Vzz more positive, but uneven p orbitals, which aren't counted, often outweigh it.", "The gradient at Ir1 and Ir2 is less sure than the known error says.", "At V, Mn, Co and Ga, a coarser mesh of k-points may change the gradient by up to a quarter, or by 0.04 × 10²¹ V/m² where it is small."]}, "run_times": {"this_property": ["r²SCAN single point with electric field gradients (8 atoms, 3,528 k-points, spin-polarised): 61 s on 16 vCPUs (Intel Xeon).", "r²SCAN single point with electric field gradients on a coarser k-mesh as a check (8 atoms, 1,694 k-points, spin-polarised): 94 s on 4 vCPUs (Intel Xeon).", "r²SCAN single point (8 atoms, 810 k-points, spin-polarised): 2.3 min on 4 vCPUs (AMD EPYC).", "Together these used 32 vCPU-minutes."]}}